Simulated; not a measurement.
{"formula": "Ta2VCo9", "space_group": "P4/mmm", "property": "electric field gradients and quadrupole couplings", "method": {"name": "r²SCAN", "program": "dft", "known_error": "In our tests on 74 crystals, none a known magnet or with a U, 83 quadrupole couplings lay typically 10% from the measured ones, but small ones can be far off, and in four salts with nearly degenerate d orbitals Fe's Mössbauer splittings were mostly 1.6 to 3 times too large."}, "notes": ["The gradients are for atoms at rest. Vzz is the tensor's principal value of largest size. A coupling is the size of eQVzz/h, for the isotope's tabulated quadrupole moment Q (Stone, IAEA, INDC(NDS)-0833, 2021). A site's number counts its element's sites in the structure's order.", "Spin–orbit coupling is left out, which can move the gradients at and beside Ta. In our tests it moved some heavy elements' by next to nothing, and Bi's in Bi₂Se₃ by over half.", "The gradients are those of the magnetic state, whose order, uneven filling of the orbitals or slight distortion can give a site a gradient or an asymmetry that the structure's symmetry forbids. Where it makes a site's atoms differ, the largest is given. An NQR line leaves out the hyperfine field of that order, which would split it.", "The remaining notes are on the crystal's structure and ground state.", "r²SCAN puts the magnetic metals Cr, Fe and Co too low in energy beside many of their compounds, so one that has been made can seem unstable, most of all where that element is among its competing phases.", "r²SCAN can give a metal moments that are too large, or that the real one lacks, and can choose the wrong order."], "caution": "Some of these results are doubtful; see the notes after them.", "structure": {"cell": {"a": 3.595, "c": 10.704}, "sites": [["Ta", "2g", 0, 0, 0.3318], ["V", "1a", 0, 0, 0], ["Co", "1c", 0.5, 0.5, 0], ["Co", "2e", 0, 0.5, 0.5], ["Co", "2h", 0.5, 0.5, 0.3286], ["Co", "4i", 0, 0.5, 0.1569]], "relaxed_in": "r²SCAN", "starting_structure": "a calculated one from the Alexandria database"}, "values": {"sites": {"Ta": {"Vzz_1e21_V_per_m2": -0.34, "asymmetry": 0.0, "isotope": "181Ta", "quadrupole_coupling_size_MHz": 26.0, "highest_NQR_line_MHz": 5.56}, "V": {"Vzz_1e21_V_per_m2": 0.38, "asymmetry": 0.0, "Vzz_axis": "along c", "isotope": "51V", "quadrupole_coupling_size_MHz": 0.481, "highest_NQR_line_MHz": 0.103}, "Co1": {"Vzz_1e21_V_per_m2": 2.99, "asymmetry": 0.0, "isotope": "59Co", "quadrupole_coupling_size_MHz": 30.3, "highest_NQR_line_MHz": 6.5}, "Co2": {"Vzz_1e21_V_per_m2": -1.27, "asymmetry": 0.36, "isotope": "59Co", "quadrupole_coupling_size_MHz": 12.9, "highest_NQR_line_MHz": 2.72}, "Co3": {"Vzz_1e21_V_per_m2": -2.14, "asymmetry": 0.0, "isotope": "59Co", "quadrupole_coupling_size_MHz": 21.8, "highest_NQR_line_MHz": 4.66}, "Co4": {"Vzz_1e21_V_per_m2": -1.86, "asymmetry": 0.01, "isotope": "59Co", "quadrupole_coupling_size_MHz": 18.9, "highest_NQR_line_MHz": 4.06}}}, "ground_state": {"method": "r²SCAN", "program": "dft", "energy_above_hull_meV_per_atom": 33, "magnetic_order": "ferrimagnetic"}, "notes_on_the_results": {"notes": ["By Löwdin's projections, V's d orbitals hold 3.95 electrons, and dxy + dx²−y² − (dxz + dyz)/2 − dz² is 0.00, with z along the axis of Vzz. These counts move charge from anions to cations, so they compare only between sites with like neighbours, and to about 0.03 electron. A positive imbalance makes Vzz more positive, but uneven p orbitals, which aren't counted, often outweigh it.", "At Ta, Co1, Co2, Co3 and Co4, a coarser mesh of k-points may change the gradient by up to a quarter, or by 0.04 × 10²¹ V/m² where it is small."]}, "run_times": {"this_property": ["r²SCAN single point with electric field gradients, 2 runs (12 atoms, spin-polarised): 49 s (600 k-points) and 71 s (1,296 k-points) on 16 vCPUs (AMD EPYC).", "r²SCAN single point (12 atoms, 600 k-points, spin-polarised): 42 s on 16 vCPUs (AMD EPYC).", "Together these used 43 vCPU-minutes."]}}